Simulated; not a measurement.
{"formula": "Al2GeO5", "space_group": "Pnnm", "property": "point defect", "of": {"defect": "O vacancy", "site": ["O", "4g", 0.0717, 0.1387, 0]}, "method": {"name": "DD-RSH-CAM supercell at one k-point, with the atoms held where r²SCAN left them after a search in PBEsol, and corrected for its size", "program": "VASP 6.6.1, with our DFT code for the band gap and the permittivities, and pydefect 0.10.1 for the correction", "known_error": "Seven anion vacancies' levels were 0.2 eV from measured ones on average."}, "notes": ["In our tests on nine oxides of Zn, Cd or main-group metals, DD-RSH-CAM's gap was always wider than the measured one, by 0.7 eV on average. So this gap may be too wide, and levels may lie nearer one edge or both than is given.", "The remaining notes are on the crystal's structure and ground state.", "The gap in r²SCAN is typically 20 to 30% too narrow, by our tests."], "caution": "Some of these results are doubtful; see the notes after them.", "values": {"host_band_gap_eV": 8.12, "stable_charges": [2, 0], "further_charges_may_be_stable": true, "transition_levels": [{"charges": "+2/0", "above_valence_band_eV": 4.28, "below_conduction_band_eV": 3.83}]}, "structure": {"cell": {"a": 7.933, "b": 8.049, "c": 5.664}, "sites": [["Al", "4e", 0, 0, 0.2431], ["Al", "4g", 0.1287, 0.3621, 0], ["Ge", "4g", 0.2461, 0.7531, 0], ["O", "4g", 0.0717, 0.1387, 0], ["O", "4g", 0.0973, 0.5969, 0], ["O", "4g", 0.4328, 0.6359, 0], ["O", "8h", 0.2281, 0.8775, 0.2511]], "relaxed_in": "r²SCAN", "starting_structure": "a calculated one from the Alexandria database"}, "ground_state": {"method": "r²SCAN", "program": "our DFT code", "energy_above_hull_meV_per_atom": 22, "magnetic_order": "none"}, "notes_on_the_results": {"notes": ["The perfect crystal gains by a distortion that a defect or a carrier set off in another calculation, so it is probably unstable at 0 K, and these numbers are for the undistorted form.", "Charges from +2 to 0 were calculated, in a supercell of 64 atoms whose images lie 9.7 Å apart. There, at one mean-value k-point, away from Γ, VASP relaxed ten defect structures with PBEsol, and then, with r²SCAN, the best at each charge that the defect held. A relaxation stops, often at its first step in the second functional, once it is predicted to gain under 4 meV more in the first or 8 meV in the second, and that gain is counted. One that runs out of steps may have up to 50 meV left. The size correction (after Kumagai and Oba) uses a static permittivity of 5.9 to 8.4 by axis. Of three sites it is on the one that is lowest at a charge of +2, by 1.56 and 1.85 eV in PBEsol. Its other charges were started only there, and on another site its levels may differ. Of the four sites that O has, only three were calculated.", "VASP then ran DD-RSH-CAM on three of the defect's structures and on the perfect cell, with the atoms held. Those are the states that were stable in r²SCAN or might become so, and the hybrid hasn't tested any other charge. The valence-band top is the perfect cell's highest level, moved by r²SCAN's step from its k-point to the true top, and the gap of 8.1 eV is DD-RSH-CAM's by our DFT code. DD-RSH-CAM's share of exact exchange falls from 100% at short range to 35% at long range, which is the inverse of the crystal's electronic permittivity, and is half way between at 0.3 Å.", "As the Fermi level rises through the gap, the defect's charge goes from +2 to 0. (+2/0) lies 4.28 eV above the valence-band top and 3.83 eV below the conduction-band bottom. It takes more than one electron at once, but there the charge +1 lies 0.02 eV higher, so near that a negative U isn't shown. No negative state was found to be stable in the gap.", "Counting from the valence-band top, the study from r²SCAN's energies, in HSE06's gap of 5.7 eV, has (+2/+1) at 2.47 eV; (+1/0) at 2.65 eV. That puts (+2/+1) 3.23 eV and (+1/0) 3.05 eV below HSE06's conduction-band bottom.", "At a charge of +2, one O atom nearby moves 1.8 Å, to lie between two empty sites, and then has 1 Al at 1.80 Å and 1 Ge at 1.94 Å. At a charge of 0, one O atom nearby moves 2.5 Å, into the empty site (so that the vacancy is then on that atom's site), and then has 3 Al at 1.77 to 1.88 Å.", "At a charge of +1, DD-RSH-CAM leaves a force of 1.4 eV/Å, net of any in the perfect cell, on an atom of a localised state that misses being stable by 0.02 eV, so that state might gain up to some tenths of an eV by relaxing.", "No run was made at a negative charge, since the search stops where PBEsol shows no level of the defect's own for more electrons, so such a state isn't ruled out.", "At a charge of 0 the vacancy has moved from the site that is named to a neighbouring one, which may be of another kind. Only the nearest neighbours are listed, so longer bonds may be left out.", "The remaining notes are on the crystal's structure and ground state.", "The crystal lies 22 meV per atom above another structure of this formula, one built by analogy with a form of Al₂SiO₅, in space group P-1."]}, "run_times": {"this_property": ["Our DFT code, r²SCAN DFPT permittivity and Born charges with their ground state (32 atoms, 24 k-points, further k-points of its own for the field's response): 22 s on 16 vCPUs (AMD EPYC).", "Our DFT code, RPA@r²SCAN dielectric matrix at one q-point with its ground state (32 atoms, 2 k-points, 1,509 empty bands, 150 eV screening cutoff): 52 s on 16 vCPUs (AMD EPYC).", "Our DFT code, DD-RSH-CAM single point (32 atoms, 16 k-points): 59 s on 16 vCPUs (AMD EPYC).", "Our DFT code, r²SCAN single point (32 atoms, 24 k-points): 12 s on 4 vCPUs (AMD EPYC).", "Our DFT code, HSE06 single point (32 atoms, 16 k-points): 57 s on 16 vCPUs (AMD EPYC).", "Our DFT code, r²SCAN single point with band energies (32 atoms, 54 k-points, bands at 4 k-points): 18 s on 4 vCPUs (AMD EPYC).", "Our DFT code, r²SCAN DFPT Γ-point phonons, permittivity and Born charges with their ground state (32 atoms, 24 k-points, further k-points of its own for the field's response): 73 s on 16 vCPUs (AMD EPYC).", "pydefect, finite-size charge corrections, 11 runs: 2 to 4 s each on 4 vCPUs (AMD EPYC), summing to 33 s.", "Its runs, timed or not, include those on the perfect crystal, and the semilocal search for the defect's structures."]}}